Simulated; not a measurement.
{"formula": "CaY2", "space_group": "Cmcm", "property": "relaxed structure and formation energy", "method": {"name": "r²SCAN", "program": "dft", "known_error": "On alloys and other crystals with few anions or none in our tests, it missed measured formation enthalpies by 0.05 eV per atom and volumes by 1.5% on average. Its competing phases and elements may have used any of our builds. Put on one zero, their energies agreed within 0.13 meV per atom in nine of ten, but about one magnetic run in fifty ended in another state."}, "notes": ["A learned potential took the relaxation's first steps, and DFT finished it. No distortion of lower symmetry was looked for, except any that an order of spins or orbitals brings, so the crystal may be unstable against one.", "The hull is built from a list of measured and predicted phases of these elements, in the same method. Most of those were relaxed by a learned potential and then loosely by DFT, which in a few left the potential's cell as it was.", "In our tests the cohesive energies of 22 transition metals missed by 0.4 eV per atom on average, and a compound carries its elements' errors in proportion.", "The states at the Fermi level are averaged over about 0.1 eV.", "A label such as Y1 counts that element's sites, in the structure's order.", "The formation energy is relative to fcc Ca and hcp Y (ferromagnetic in r²SCAN, unlike the real metal; the moments lower that metal by about 40 meV per Y atom).", "r²SCAN can give a metal moments that are too large, or that the real one lacks, and can choose the wrong order."], "caution": "Some of these results are doubtful; see the notes after them.", "structure": {"cell": {"a": 3.687, "b": 19.538, "c": 6.003}, "sites": [["Ca", "4c", 0, 0.057, 0.25], ["Y", "4c", 0, 0.3803, 0.25], ["Y", "4c", 0, 0.7243, 0.25]], "relaxed_in": "r²SCAN", "before_relaxation": {"source": "a calculated one from the Alexandria database", "space_group": "Cmcm", "cell": {"a": 3.695, "b": 19.6, "c": 5.818}, "sites": [["Ca", "4c", 0, 0.0578, 0.25], ["Y", "4c", 0, 0.3801, 0.25], ["Y", "4c", 0, 0.7257, 0.25]]}}, "values": {"formation_energy_eV_per_atom": 0.065, "energy_above_hull_meV_per_atom": 65, "cohesive_energy_eV_per_atom": 3.38, "band_gap_eV": 0.0, "states_at_fermi_level_per_eV_per_atom": 0.68, "unenhanced_sommerfeld_coefficient_mJ_per_K2_per_mol_of_atoms": 1.61, "density_g_per_cm3": 3.35, "volume_Å3_per_atom": 36.04, "magnetic_order": "ferromagnetic", "kind_of_order_is_decided_in_this_method": false, "net_moment_μB_per_formula_unit": 1.52, "dimensions_of_bonding": 3, "is_polar": false, "nearest_neighbours_Å": {"Y–Y": 3.56, "Ca–Ca": 3.69}, "neighbours": {"Ca": "4 Ca (2 at 3.69 and 2 at 3.74 Å) and 8 Y (4 at 3.73, 2 at 3.75 and 2 at 3.91 Å) [anticuboctahedron]", "Y1": "6 Y (2 at 3.56, 2 at 3.63 and 2 at 3.69 Å) and 6 Ca (4 at 3.73 and 2 at 3.91 Å) [anticuboctahedron]", "Y2": "10 Y at 3.56 to 3.69 Å and 2 Ca at 3.75 Å [anticuboctahedron]"}, "lowest_mixture_of_other_formulas": [{"formula": "Y", "share_of_atoms": 0.667}, {"formula": "Ca", "share_of_atoms": 0.333}], "energy_above_that_mixture_meV_per_atom": 65}, "notes_on_the_results": {"notes": ["Another structure of this formula, one built by analogy in space group C2/m, lies 12 meV per atom below the crystal. That structure has a formation energy of 0.053 eV per atom and 35.8 Å³ per atom, and is listed with 6 atoms in its primitive cell. On its own mesh of k-points, that structure's gap is zero in r²SCAN.", "The magnetic order is undecided, since the lowest states are too close to rank with confidence."]}, "run_times": {"relaxation_and_ground_state": ["The learned potential PET-MAD, first guess at the structure, which DFT may not use (6 atoms): 6 s on 4 vCPUs (AMD EPYC).", "r²SCAN single point, 12 runs: from 18 s (6 atoms, 144 k-points, light settings) to 3.2 min (6 atoms, 144 k-points, spin-polarised, light settings) on 4 vCPUs (Intel Xeon), summing to 17 min.", "r²SCAN single point, 11 runs (spin-polarised, light settings): from 18 s (12 atoms, 80 k-points) to 55 s (12 atoms, 100 k-points) on 16 vCPUs (Intel Xeon), summing to 6.2 min.", "r²SCAN relaxation, 7 runs (spin-polarised): from 46 s (6 atoms, 240 k-points, 5 steps) to 3.6 min (24 atoms, 160 k-points, 2 steps) on 16 vCPUs (Intel Xeon), summing to 11 min.", "r²SCAN single point (6 atoms, 144 k-points, spin-polarised, light settings): 15 min on 4 vCPUs (Intel Xeon).", "r²SCAN single point with band energies (6 atoms, 640 k-points, bands at 186 k-points, spin-polarised): 46 s on 16 vCPUs (Intel Xeon).", "Together these used 6.8 vCPU-hours."]}}